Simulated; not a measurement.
{"formula": "CsVS2", "space_group": "C2/c", "property": "electric field gradients and quadrupole couplings", "method": {"name": "r²SCAN+rVV10", "program": "dft", "known_error": "In our tests on 74 crystals, 83 quadrupole couplings of various elements lay typically 10% from the measured ones, and within 25% four times in five, though small ones can be far off."}, "notes": ["The gradients are for atoms at rest. Vzz is the tensor's principal value of largest size. A coupling is the size of eQVzz/h, for the isotope's tabulated quadrupole moment Q (Stone, IAEA, INDC(NDS)-0833, 2021)."], "caution": "Some of these results are doubtful; see the notes after them.", "structure": {"cell": {"a": 7.353, "b": 12.323, "c": 5.549, "beta": 111.68}, "sites": [["Cs", "4e", 0, 0.152, 0.25], ["V", "4e", 0, 0.5018, 0.25], ["S", "8f", 0.1839, 0.4009, 0.0939]], "relaxed_in": "r²SCAN+rVV10", "starting_structure": "a calculated one, made by putting other elements into a structure from the Materials Project or the Crystallography Open Database and relaxing it with the learned potential PET-OMat"}, "values": {"sites": {"Cs": {"Vzz_1e21_V_per_m2": -3.54, "asymmetry": 0.8, "isotope": "133Cs", "quadrupole_coupling_size_MHz": 0.294, "highest_NQR_line_MHz": 0.059}, "V": {"Vzz_1e21_V_per_m2": -7.97, "asymmetry": 0.21, "Vzz_axis": "along c", "isotope": "51V", "quadrupole_coupling_size_MHz": 10.0, "highest_NQR_line_MHz": 2.14}, "S": {"Vzz_1e21_V_per_m2": -3.37, "asymmetry": 0.79, "isotope": "33S", "quadrupole_coupling_size_MHz": 5.66, "highest_NQR_line_MHz": 3.11}}}, "ground_state": {"method": "r²SCAN+rVV10", "program": "dft", "energy_above_hull_meV_per_atom": 66, "magnetic_order": "none"}, "notes_on_the_results": {"notes": ["By Löwdin's projections, V's d orbitals hold 3.84 electrons, and dxy + dx²−y² − (dxz + dyz)/2 − dz² is −0.23, with z along the axis of Vzz. These counts move charge from anions to cations, so they compare only between sites with like neighbours, and to about 0.03 electron. A positive imbalance makes Vzz more positive, but uneven p orbitals, which aren't counted, often outweigh it.", "Where the asymmetry is near 1, Vzz's sign and axis say little.", "The remaining notes are on the crystal's structure and ground state.", "In r²SCAN+rVV10, a gap as narrow as this crystal's is often half the real one, or less."]}, "run_times": {"this_property": ["r²SCAN+rVV10 single point with electric field gradients (8 atoms, 162 k-points): 24 s on 4 vCPUs (Intel Xeon).", "r²SCAN+rVV10 single point (8 atoms, 162 k-points): 28 s on 4 vCPUs (Intel Xeon).", "Together these used 3.5 vCPU-minutes."]}}